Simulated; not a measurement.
{"formula": "Y2Au4Zn3In", "space_group": "P-4m2", "property": "relaxed structure and formation energy", "method": {"name": "r²SCAN", "program": "our DFT code", "known_error": "On alloys and other crystals with few anions or none in our tests, it missed measured formation enthalpies by 0.05 eV per atom and volumes by 1.5% on average. Its competing phases and elements may have used any of our builds. Put on one zero, their energies agreed within 0.13 meV per atom in nine of ten, but about one magnetic run in fifty ended in another state."}, "notes": ["A learned potential took the relaxation's first steps, and DFT finished it. No distortion of lower symmetry was looked for, except any that an order of spins or orbitals brings, so the crystal may be unstable against one.", "The values with spin–orbit coupling rest on a further run, with no atom moved. All the others leave it out. In our tests on six compounds, our DFT code and VASP differed by 0.01 eV per atom on average in the coupling's effect on the formation energy.", "The hull is built from a list of measured and predicted phases of these elements, in the same method. Most of those were relaxed by a learned potential and then loosely by DFT, which in a few left the potential's cell as it was.", "In our tests the cohesive energies of 22 transition metals missed by 0.4 eV per atom on average, and a compound carries its elements' errors in proportion.", "The states at the Fermi level are averaged over about 0.1 eV.", "A label such as Au1 counts that element's sites, in the structure's order.", "Our list of phases has no other structure of this formula, so none was compared."], "structure": {"cell": {"a": 4.164, "c": 11.564}, "sites": [["Y", "2g", 0, 0.5, 0.2409], ["Au", "1a", 0, 0, 0], ["Au", "1b", 0.5, 0.5, 0], ["Au", "2g", 0, 0.5, 0.6544], ["Zn", "1c", 0.5, 0.5, 0.5], ["Zn", "2g", 0, 0.5, 0.8681], ["In", "1d", 0, 0, 0.5]], "relaxed_in": "r²SCAN", "before_relaxation": {"source": "a calculated one from the Alexandria database", "space_group": "P-4m2", "cell": {"a": 4.176, "c": 11.839}, "sites": [["Y", "2g", 0, 0.5, 0.2372], ["Au", "1a", 0, 0, 0], ["Au", "1b", 0.5, 0.5, 0], ["Au", "2g", 0, 0.5, 0.6554], ["Zn", "1c", 0.5, 0.5, 0.5], ["Zn", "2g", 0, 0.5, 0.8665], ["In", "1d", 0, 0, 0.5]]}}, "values": {"formation_energy_eV_per_atom": -0.56, "energy_above_hull_meV_per_atom": 73, "cohesive_energy_eV_per_atom": 3.43, "band_gap_eV": 0.0, "states_at_fermi_level_per_eV_per_atom": 0.47, "unenhanced_sommerfeld_coefficient_mJ_per_K2_per_mol_of_atoms": 1.11, "density_g_per_cm3": 10.57, "volume_Å3_per_atom": 20.05, "magnetic_order": "none", "formation_energy_with_spin_orbit_eV_per_atom": -0.582, "band_gap_with_spin_orbit_eV": 0.0, "states_at_fermi_level_with_spin_orbit_per_eV_per_atom": 0.45, "dimensions_of_bonding": 3, "is_polar": false, "nearest_neighbours_Å": {"Au–Zn": 2.47, "Au–In": 2.74, "Y–Au": 3.18}, "neighbours": {"Y": "8 Au (4 at 3.18 and 4 at 3.48 Å), 6 Zn (4 at 3.20 and 2 at 3.65 Å) and 2 In at 3.65 Å", "Au1 and Au2": "4 Zn at 2.58 Å, 4 Au at 2.94 Å and 4 Y at 3.48 Å [distorted cuboctahedron]", "Au3": "3 Zn (1 at 2.47 and 2 at 2.74 Å), 2 In at 2.74 Å and 4 Y at 3.18 Å", "Zn1": "4 Au at 2.74 Å, 4 In at 2.94 Å and 4 Y at 3.65 Å", "Zn2": "5 Au (1 at 2.47 and 4 at 2.58 Å) and 4 Y at 3.20 Å", "In": "4 Au at 2.74 Å, 4 Zn at 2.94 Å and 4 Y at 3.65 Å"}, "lowest_mixture_of_other_formulas": [{"formula": "YAu2Zn3", "space_group": "P6/mmm", "share_of_atoms": 0.6, "formation_energy_eV_per_atom": -0.538, "structure_is_from": "OQMD"}, {"formula": "YAu2In", "space_group": "Fm-3m", "share_of_atoms": 0.4, "formation_energy_eV_per_atom": -0.774, "structure_is_from": "the Materials Project"}], "energy_above_that_mixture_meV_per_atom": 73}, "repeats": [{"of": "relaxation and ground state", "report": ["VASP relaxed Y₂Au₄Zn₃In again in r²SCAN, from our DFT code's structure but with its own starting spins, with VASP's own PAW files and energies of the elements. Our DFT code's values are in brackets.", "It has space group P-4m2, with a = 4.154 Å (4.164 Å), c = 11.624 Å (11.564 Å), and no atom shifted by more than 0.033 Å within the cell.", "Formation energy: −0.557 eV per atom (−0.560).", "Volume: 20.06 Å³ per atom (20.05).", "Gap: 0.00 eV (0.00)."], "run_times": {"this_calculation": ["The learned potential PET-OMat, finite-difference Hessian to precondition DFT's relaxation (10 atoms): 8 s on 4 vCPUs (Intel Xeon)."]}}], "notes_on_the_results": {"notes": ["The formation energy is relative to hcp Y (ferromagnetic in r²SCAN, unlike the real metal; the moments lower that metal by about 40 meV per Y atom), fcc Au, hcp Zn and tetragonal In.", "No lower state came from starting with parallel or opposed spins."]}, "run_times": {"relaxation_and_ground_state": ["The learned potential PET-MAD, first guess at the structure, which DFT may not use (10 atoms): 10 s on 4 vCPUs (Intel Xeon).", "Our DFT code, r²SCAN single point, 9 runs: from 10 s (10 atoms, 144 k-points, light settings) to 59 s (20 atoms, 72 k-points, spin-polarised, light settings) on 4 vCPUs, summing to 4.2 min.", "Our DFT code, r²SCAN single point, 2 runs (20 atoms, 72 k-points, spin-polarised, light settings): 19 to 26 s each on 16 vCPUs (AMD EPYC).", "Our DFT code, r²SCAN relaxation, 2 runs (10 atoms): 11 s (432 k-points, 5 steps) and 19 s (196 k-points, 8 steps) on 16 vCPUs (AMD EPYC).", "Our DFT code, r²SCAN single point with band energies (10 atoms, 256 k-points, bands at 121 k-points): 13 s on 16 vCPUs (AMD EPYC).", "Our DFT code, r²SCAN single point with density of states (10 atoms, 147 k-points, 1,176-point k-mesh for the density of states): 15 s on 16 vCPUs (AMD EPYC).", "Our DFT code, r²SCAN+SOC single point with density of states (10 atoms, 147 k-points, 1,176-point k-mesh for the density of states): 51 s on 16 vCPUs (AMD EPYC).", "Together these used 58 vCPU-minutes."]}}